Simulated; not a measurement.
{"material": "amorphous SiO₂/largely crystalline HfO₂ with an oxide layer of Pm, at 10.9×10¹⁴ cations/cm²", "family": "thinner and thicker dipole layers between amorphous silica and largely crystalline hafnia", "design": {"dopant": "Pm", "codopant": null, "share": 50, "cations": 12}, "added_cations_1e14_per_cm2": {"Pm": 10.88}, "method": "Learned potentials made this structure. NEP89 quenched the two films, and PET-MAD relaxed them, and then, with every mass set to 25 u, melted the middle of the stack at 5000 K, held it at 3200 K for 4.5 ps, cooled it to 1400 K in 9 ps and then to 100 K, and relaxed it. r²SCAN in our DFT code at 500 eV (PAW, Γ point, dipole correction) then relaxed it for up to 12 steps, towards 0.12 eV/Å. Atoms tagged 0 stayed where the potentials put them, and those tagged 2 moved as one body. The undoped stacks' and crystalline oxides' values were calculated beforehand in our DFT code, with the same PAW files. A threshold shift is the vacuum step of a blank, which is the same stack with a layer of HfO₂, less this stack's. The learned potential is poor for open 4f shells, so it melted La in place of Pm, and only the DFT relaxation tells the two apart. There Pm is trivalent, with its 4f electrons held in the core, so their levels are left out of the gap. The blank's layer has as many cations as this one. What HSE06 adds to the blank is taken from a blank with eight. No cell was tested for whether bonds still join the silica to the hafnia.", "check_against_measurements": "At this dose the method failed its check. With La, Al and Y, mean shifts from the blank were 0.37 V off, where predicting no shift gives 0.29, though the three came out in the measured order. From the stack with no layer, which wasn't the check's zero, they were 0.20 V off. The measured values were interpolated or scaled from other doses, and the other elements and quantities are unchecked at this one. No measured shift was compared for Pm.", "limits": "There is no silicon channel, gate metal or fixed charge, and the layer was put at the interface by hand. The potentials have no explicit long-range electrostatics. PET-MAD's energies favour large dipoles more than r²SCAN's do, so it probably exaggerates differences between layers. The slab's free faces can set its gap. The melt's height is fixed by an assumed volume for each oxide, which the added thickness mostly repeats.", "note": "This is one small glass. Its step scatters from glass to glass by 0.6 to 1.2 V, depending on the layer, so only the mean of many is a prediction. A state's shares are as our DFT code divides it among the atoms, and another division would give other shares.", "caution": "Some of these results are doubtful; see the notes after them.", "zero_of_the_shifts": "The blank only adds HfO₂ to HfO₂, which should shift nothing, yet its vacuum step lies 0.41 ± 0.05 V from that of the stack with no layer, for an unknown cause. So the zero of these shifts is unsure by about that much, and those from the blank were mostly more negative than the measured ones.", "threshold_shift_of_all_cells_V": {"mean": -0.833, "standard_error": 0.078, "cells": 128, "mean_from_the_stack_with_no_layer": -0.423}, "r2SCAN": {"vacuum_step_hafnia_less_silica_eV": -0.899, "slab_gap_eV": 4.011, "highest_filled_state_shares": {"O": 0.94, "Si": 0.0, "Hf": 0.01, "Pm": 0.05}, "lowest_empty_state_shares": {"O": 0.45, "Si": 0.04, "Hf": 0.0, "Pm": 0.51}, "threshold_shift_V": -0.198, "largest_force_left_eV_per_angstrom": 0.088, "dopants": {"Pm": {"effective_coordination_number": 5.47, "oxygen_bond_angstrom": 2.357, "share_of_its_oxygens_on_Si": 0.5, "share_of_its_oxygens_on_Hf": 0.45}}, "Si_O_Si_bridges": 39, "oxygens_on_one_Si": 18, "O_O_bonds": 0}, "structure_from_the_learned_potentials": {"cell_angstrom": [10.5, 10.5, 31.0], "elements": "O O Si O Si Si Si O O O O Si O O O O O O O Si O Si O Si O Si Si O O Si O Si O O O O O Si O O Si O Si Si O O Si O O O O Si Si O O O Si O Si O O O O O O O O Si O Si Si O O O O O Hf O O Hf Hf Hf O O Hf O O O O O Hf O O Hf Hf Hf Hf O O O O O Hf O Hf O O O Hf O O O O O O O Hf Hf Hf Hf Hf O Hf Hf O O O O O O Hf O O Hf O O O Hf O O Hf O O O O Pm O Pm O O Pm Pm Pm O O Pm O O O Pm Pm Pm O Pm O Pm O O O O O O Pm O", "tags": "101011100100100101101010100100100100001110111010000001001110011101100010112121111111211222211212121111211221211222221111112121111111211112211111111111111111111111111111111111", "positions_angstrom": [[3.511, 1.29, 9.826], [4.858, 1.587, 7.496], [4.694, 8.738, 13.47], [4.294, 5.002, 6.574], [10.083, 1.389, 10.629], [6.265, 4.119, 13.729], [4.397, 5.88, 12.24], [9.667, 4.363, 5.979], [8.791, 8.791, 8.122], [1.349, 2.666, 13.199], [9.619, 6.216, 7.642], [8.195, 3.984, 6.599], [7.145, 3.222, 10.355], [8.882, 0.385, 5.027], [7.023, 5.058, 6.243], [1.121, 1.016, 10.65], [2.601, 3.229, 5.763], [5.119, 3.042, 18.482], [6.236, 0.944, 11.137], [2.325, 1.642, 5.863], [4.163, 9.884, 12.457], [7.65, 1.052, 5.873], [6.293, 8.495, 13.254], [9.894, 7.629, 8.378], [2.13, 6.068, 15.39], [5.708, 5.776, 6.831], [1.197, 8.036, 6.102], [9.553, 6.58, 12.443], [0.794, 8.129, 7.7], [0.125, 5.529, 6.548], [5.772, 8.17, 10.076], [8.999, 10.402, 8.128], [2.305, 1.253, 7.467], [4.354, 6.011, 10.592], [0.942, 1.291, 5.121], [7.701, 0.554, 7.425], [5.988, 5.991, 8.419], [3.509, 1.893, 8.373], [6.762, 2.873, 12.868], [9.545, 2.748, 14.468], [5.06, 6.924, 9.41], [0.524, 9.231, 5.25], [9.028, 4.058, 15.25], [10.43, 9.428, 13.47], [8.816, 5.231, 10.327], [8.339, 3.732, 8.196], [10.008, 6.111, 10.972], [3.242, 3.494, 8.383], [4.696, 9.592, 6.939], [5.389, 7.23, 6.169], [7.774, 2.646, 5.82], [4.857, 0.524, 6.238], [4.173, 8.086, 6.847], [9.863, 2.875, 10.022], [3.883, 7.493, 8.341], [3.593, 0.827, 5.254], [8.508, 3.768, 9.771], [8.942, 9.308, 12.862], [10.48, 1.864, 13.486], [1.544, 5.079, 7.208], [6.196, 0.616, 5.34], [9.557, 1.49, 12.161], [3.943, 7.346, 12.849], [10.078, 7.444, 9.967], [0.556, 6.672, 5.482], [9.167, 0.337, 9.704], [1.151, 8.994, 12.479], [10.387, 0.167, 5.607], [2.803, 8.039, 5.986], [2.924, 4.26, 6.978], [6.112, 2.509, 11.397], [10.269, 0.291, 7.218], [5.084, 2.655, 22.494], [8.539, 0.985, 23.14], [6.135, 4.501, 24.149], [7.38, 4.484, 19.602], [1.86, 6.248, 25.126], [5.078, 6.235, 22.711], [2.712, 4.554, 21.545], [1.289, 6.198, 21.407], [5.94, 6.274, 20.379], [1.347, 1.995, 18.005], [10.184, 1.305, 17.2], [8.603, 8.099, 23.076], [9.545, 0.999, 24.904], [5.529, 6.38, 18.479], [0.328, 1.003, 21.823], [6.134, 1.001, 24.156], [8.331, 2.749, 25.25], [3.19, 7.999, 25.087], [7.023, 6.254, 23.531], [1.578, 0.087, 18.978], [3.185, 4.959, 12.793], [1.86, 9.745, 25.129], [4.118, 8.013, 23.282], [7.024, 2.75, 23.531], [1.353, 2.817, 21.545], [8.329, 6.243, 25.246], [5.179, 0.883, 20.055], [0.292, 4.522, 21.943], [9.719, 9.85, 20.208], [4.692, 7.887, 20.829], [9.547, 4.499, 24.891], [5.529, 9.262, 18.279], [6.012, 2.757, 20.242], [3.186, 0.997, 25.077], [0.109, 2.741, 24.188], [10.409, 8.356, 14.724], [7.024, 9.751, 23.534], [8.485, 4.499, 23.138], [2.558, 6.517, 23.164], [8.329, 9.745, 25.257], [0.108, 6.247, 24.19], [0.108, 9.745, 24.199], [6.133, 8.001, 24.158], [0.82, 4.494, 25.964], [4.084, 4.444, 23.062], [3.966, 0.938, 23.148], [7.315, 8.253, 17.661], [8.866, 4.504, 21.048], [8.186, 1.532, 17.392], [9.235, 7.635, 17.598], [9.546, 7.999, 24.9], [9.038, 8.096, 21.044], [3.188, 4.501, 25.076], [2.744, 1.676, 16.674], [2.07, 2.735, 19.723], [2.688, 9.611, 23.259], [2.826, 0.909, 21.486], [6.732, 7.129, 16.145], [5.769, 9.508, 20.346], [5.113, 9.768, 22.534], [0.82, 0.999, 25.973], [8.91, 1.077, 21.045], [0.723, 8.207, 21.481], [7.342, 8.041, 19.751], [9.876, 2.807, 20.378], [1.859, 2.746, 25.124], [0.819, 7.994, 25.971], [7.458, 9.896, 21.491], [1.374, 10.094, 20.901], [1.41, 3.918, 17.378], [7.556, 6.301, 21.608], [2.616, 2.724, 23.276], [7.577, 2.716, 21.585], [7.193, 9.54, 11.282], [8.092, 10.013, 17.033], [3.317, 4.582, 19.068], [1.769, 8.008, 17.317], [5.87, 5.461, 12.83], [8.132, 7.271, 14.188], [0.132, 9.472, 16.983], [3.863, 7.401, 16.703], [6.489, 1.875, 16.503], [7.602, 4.644, 14.569], [2.429, 3.355, 11.123], [9.932, 5.377, 15.191], [9.79, 6.295, 20.451], [0.946, 5.411, 11.136], [6.287, 4.558, 17.018], [2.745, 9.816, 10.819], [0.474, 6.059, 17.366], [4.66, 3.18, 11.375], [1.357, 6.643, 13.412], [8.623, 3.596, 16.755], [4.753, 0.882, 17.493], [0.226, 0.396, 14.182], [4.006, 5.035, 16.871], [1.852, 6.234, 19.542], [5.084, 4.513, 20.8], [7.68, 1.497, 19.3], [5.157, 3.845, 14.828], [2.832, 3.841, 15.25], [4.258, 8.899, 15.002]]}, "structure_after_r2SCAN": {"cell_angstrom": [10.5, 10.5, 31.0], "elements": "O O Si O Si Si Si O O O O Si O O O O O O O Si O Si O Si O Si Si O O Si O Si O O O O O Si O O Si O Si Si O O Si O O O O Si Si O O O Si O Si O O O O O O O O Si O Si Si O O O O O Hf O O Hf Hf Hf O O Hf O O O O O Hf O O Hf Hf Hf Hf O O O O O Hf O Hf O O O Hf O O O O O O O Hf Hf Hf Hf Hf O Hf Hf O O O O O O Hf O O Hf O O O Hf O O Hf O O O O Pm O Pm O O Pm Pm Pm O O Pm O O O Pm Pm Pm O Pm O Pm O O O O O O Pm O", "tags": "101011100100100101101010100100100100001110111010000001001110011101100010112121111111211222211212121111211221211222221111112121111111211112211111111111111111111111111111111111", "positions_angstrom": [[3.453, 1.269, 9.816], [4.858, 1.587, 7.496], [4.735, 8.665, 13.454], [4.294, 5.002, 6.574], [10.022, 1.401, 10.629], [6.251, 4.113, 13.631], [4.341, 5.861, 12.186], [9.667, 4.363, 5.979], [8.791, 8.791, 8.122], [1.349, 2.661, 13.129], [9.619, 6.216, 7.642], [8.195, 3.984, 6.599], [7.034, 3.421, 10.349], [8.882, 0.385, 5.027], [7.023, 5.058, 6.243], [1.08, 1.082, 10.69], [2.601, 3.229, 5.763], [5.251, 3.08, 18.066], [6.216, 1.03, 10.891], [2.325, 1.642, 5.863], [4.358, 9.841, 12.393], [7.65, 1.052, 5.873], [6.324, 8.367, 13.244], [9.894, 7.629, 8.378], [2.102, 6.138, 15.275], [5.708, 5.776, 6.831], [1.197, 8.036, 6.102], [9.715, 6.509, 12.417], [0.794, 8.129, 7.7], [0.125, 5.529, 6.548], [5.859, 8.162, 10.057], [8.999, 10.402, 8.128], [2.305, 1.253, 7.467], [4.315, 6.064, 10.561], [0.942, 1.291, 5.121], [7.701, 0.554, 7.425], [5.988, 5.991, 8.419], [3.509, 1.893, 8.373], [6.619, 2.806, 12.8], [9.567, 2.786, 14.402], [5.077, 6.95, 9.401], [0.524, 9.231, 5.25], [9.011, 4.115, 15.118], [10.382, 9.417, 13.392], [8.838, 5.272, 10.299], [8.339, 3.732, 8.196], [10.087, 6.084, 10.912], [3.242, 3.494, 8.383], [4.696, 9.592, 6.939], [5.389, 7.23, 6.169], [7.774, 2.646, 5.82], [4.857, 0.524, 6.238], [4.173, 8.086, 6.847], [9.778, 2.886, 10.042], [3.883, 7.493, 8.341], [3.593, 0.827, 5.254], [8.452, 3.815, 9.773], [8.924, 9.256, 12.712], [10.471, 1.868, 13.426], [1.544, 5.079, 7.208], [6.196, 0.616, 5.34], [9.485, 1.501, 12.153], [3.898, 7.326, 12.835], [10.145, 7.438, 9.954], [0.556, 6.672, 5.482], [9.157, 0.328, 9.703], [1.171, 8.991, 12.459], [10.387, 0.167, 5.607], [2.803, 8.039, 5.986], [2.924, 4.26, 6.978], [6.009, 2.554, 11.284], [10.269, 0.291, 7.218], [5.181, 2.679, 22.136], [8.655, 1.022, 22.772], [6.246, 4.514, 23.774], [7.434, 4.56, 19.257], [1.971, 6.26, 24.751], [5.2, 6.236, 22.314], [2.799, 4.524, 21.167], [1.409, 6.179, 21.016], [5.997, 6.301, 20.077], [1.426, 1.993, 17.612], [10.248, 1.281, 16.86], [8.726, 8.127, 22.676], [9.656, 1.011, 24.529], [5.66, 6.544, 18.173], [0.414, 0.988, 21.438], [6.244, 1.013, 23.781], [8.442, 2.761, 24.875], [3.3, 8.012, 24.712], [7.134, 6.266, 23.156], [1.627, 0.093, 18.59], [3.113, 4.96, 12.759], [1.971, 9.757, 24.754], [4.228, 8.027, 22.897], [7.134, 2.762, 23.156], [1.418, 2.812, 21.19], [8.44, 6.256, 24.871], [5.274, 0.939, 19.665], [0.387, 4.529, 21.601], [9.801, 9.843, 19.795], [4.692, 7.933, 20.535], [9.658, 4.512, 24.516], [5.525, 9.286, 17.96], [6.129, 2.795, 19.83], [3.296, 1.009, 24.702], [0.219, 2.754, 23.812], [10.348, 8.346, 14.651], [7.134, 9.763, 23.159], [8.591, 4.51, 22.772], [2.678, 6.496, 22.789], [8.439, 9.757, 24.882], [0.218, 6.259, 23.815], [0.218, 9.757, 23.824], [6.243, 8.013, 23.783], [0.931, 4.507, 25.588], [4.171, 4.451, 22.687], [4.066, 0.958, 22.776], [7.363, 8.201, 17.425], [8.962, 4.506, 20.685], [8.232, 1.506, 17.007], [9.291, 7.614, 17.594], [9.656, 8.012, 24.524], [9.158, 8.071, 20.628], [3.298, 4.513, 24.7], [2.918, 1.801, 16.369], [2.122, 2.684, 19.364], [2.794, 9.62, 22.9], [2.93, 0.879, 21.106], [6.968, 6.99, 15.923], [5.804, 9.552, 20.013], [5.214, 9.787, 22.186], [0.93, 1.012, 25.598], [8.991, 1.076, 20.666], [0.841, 8.198, 21.082], [7.346, 8.102, 19.516], [9.971, 2.824, 20.033], [1.97, 2.758, 24.749], [0.93, 8.006, 25.596], [7.518, 10.002, 21.128], [1.476, 10.092, 20.513], [1.453, 3.944, 17.085], [7.666, 6.307, 21.245], [2.712, 2.721, 22.905], [7.671, 2.743, 21.21], [6.98, 9.602, 11.393], [8.174, 9.932, 16.806], [3.367, 4.442, 18.762], [1.752, 8.053, 17.167], [5.814, 5.425, 12.722], [8.243, 7.235, 14.028], [0.056, 9.449, 16.963], [3.815, 7.477, 16.684], [6.563, 1.614, 16.057], [7.64, 4.678, 14.341], [2.33, 3.358, 11.119], [9.903, 5.444, 15.111], [9.919, 6.271, 20.089], [1.022, 5.361, 11.016], [6.322, 4.757, 16.791], [2.71, 9.949, 10.949], [0.576, 6.119, 17.121], [4.545, 3.207, 11.293], [1.394, 6.699, 13.311], [8.51, 3.623, 16.58], [4.858, 0.916, 17.171], [0.195, 0.382, 14.087], [4.028, 5.198, 16.725], [2.001, 6.167, 19.161], [5.123, 4.524, 20.379], [7.775, 1.545, 18.926], [5.206, 3.909, 14.808], [2.918, 3.979, 15.135], [4.291, 8.876, 14.973]]}, "notes_on_the_results": {"known_limit": "Where our DFT code holds a lanthanide's 4f shell in the core, it uses pslibrary's PAW files with an added f projector. That projector was set by agreement with VASP, so a repeat in VASP isn't wholly independent. "}, "run_times": ["melt and quench of 2 cells with the learned potential PET-MAD, 64 runs (174 atoms): 4,081 to 6,000 s each on 4 vCPUs (AMD EPYC).", "r²SCAN relaxation in our DFT code, 128 runs (174 atoms): 169 to 997 s each on 16 vCPUs (AMD EPYC, Intel Xeon).", "HSE06 single point in our DFT code, 4 runs (174 atoms): 548 to 1,548 s each on 16 vCPUs (AMD EPYC, Intel Xeon)."]}